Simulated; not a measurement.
{"molecule": "WH2Cl2", "what": "The cross section and rate for the ionisation of dichlorodihydridotungsten by electrons, with its polarisability, in the gas", "formula": "H2Cl2W", "about": "Each species is calculated as one molecule in vacuum, in its lowest form found. Molecules are chosen to fill series, and some have never been made.", "series": ["The ions of MH2Cl2, in the gas", "The ions of WCl2X2, in the gas", "The ions of WH2X2, in the gas", "The ions of WHₙCl2, in the gas", "The ions of WH₄₋ₙClₙ, in the gas", "The ions of WH2Clₙ, in the gas"], "method": {"structure": "The lowest form found of the neutral, a triplet, from starts that the learned potential OrbMol-v2 proposed. It was relaxed in ωB97X-D3(BJ), in PySCF.", "cross_section": "The binary-encounter-Bethe (BEB) model of Kim and Rudd (Phys. Rev. A 50, 3954), a formula with no fitted constant, on the binding and kinetic energies of Hartree–Fock orbitals from PySCF 2.15.1. Those are in def2-TZVP. The level with the largest share (92%) of the orbital that ωB97X-D3(BJ)'s ion lacks is moved to ωB97M-V's vertical ionisation energy, as is any that lies above that, and the others keep Hartree–Fock's energies, which are often too deep. The rates depend strongly on those levels, so they're rougher than the peak. It's the total over all the ions that a collision gives, but leaves out excitation followed by autoionisation. Orbitals of like energies are listed together. Atoms beyond Ne have that basis uncontracted, and SBKJC core potentials, after Huo and Kim (Chem. Phys. Lett. 319, 576). Ionisation from those cores is left out.", "on_G₀W₀'s_levels": "The same sum, on ωB97X-D3(BJ)'s orbitals in that basis, with their binding energies from PySCF's G₀W₀ (density-fitted, by analytic continuation), and with no level moved. Each estimates a band of the photoelectron spectrum, without spin–orbit coupling, though beyond about 20 eV a real band often breaks up into satellites. Levels that DFT puts deeper than 40 eV only keep DFT's energies, and are marked so. A level's make-up is Löwdin's, in the free atoms' orbitals. Each spin has levels of its own, which only roughly stand for the ion's multiplets.", "dipole_and_polarisability": "ωB97M-V without its VV10 term, in PySCF, with all electrons in x2c-TZVPPall and diffuse functions. The polarisability is the electronic part alone, from the dipole in small static fields."}, "checks_against_measurements": ["On 1 measured peak cross section of a transition metal's compound, BEB on Hartree–Fock's levels is off by 0.30 Å² (2.0%), but that is too few to judge. BEB on G₀W₀'s levels is off by 9.7%.", "The rates, and the cross sections away from the peak, aren't checked.", "On 23 measured first photoelectron bands of transition metals' compounds (mostly closed shells), G₀W₀ is off by a mean of 0.25 eV (2.6%) and at most 0.7 eV, which passes the limit of 5% that was set beforehand. Their deeper levels aren't checked.", "On 16 measured polarisabilities (of hydrides, halides, three metallocenes and OsO4), ωB97M-V is off by a mean of 0.31 Å³ (3.6%), which passes the limit of 6% that was set beforehand, as do its trends. It had no case like this one, so this counts as unchecked."], "vertical_ionisation_energy_eV": {"ωB97M-V": 8.55, "PBE0-D3(BJ)": 8.49, "r²SCAN-D4": 8.38, "B2GP-PLYP-D3(BJ)": 8.37, "CCSD(T)": 8.41}, "Hartree–Fock_orbitals_[binding_eV,kinetic_eV,electrons]": [[10.4, 42.6, 1, "moved to the ionisation energy"], [11.1, 41.2, 1], [13.1, 22.7, 3], [13.3, 23.3, 2], [13.4, 20.4, 1], [13.6, 23.6, 2], [13.9, 21.3, 1], [14.0, 25.1, 1], [14.6, 27.0, 3], [14.9, 29.3, 1], [15.4, 23.9, 2], [29.8, 15.8, 4], [53.4, 50.4, 2], [54.1, 50.0, 1], [57.2, 49.4, 3], [94.5, 37.0, 1], [96.9, 36.3, 1]], "BEB_cross_section_Å²": {"10 eV": 0.117, "12 eV": 0.316, "15 eV": 1.29, "20 eV": 4.29, "30 eV": 8.05, "50 eV": 10.9, "70 eV": 11.4, "100 eV": 11.0, "200 eV": 8.59, "500 eV": 4.98, "1000 eV": 3.01}, "its_peak": {"eV": 71, "Å²": 11.4}, "BEB_rate_coefficient_for_Maxwellian_electrons_m³_per_s": {"kT = 2 eV": {"value": 2.4e-16, "with_the_methods'_highest_and_lowest_ionisation_energies": [2.4e-16, 2.6e-16]}, "kT = 3 eV": {"value": 2.1e-15, "with_the_methods'_highest_and_lowest_ionisation_energies": [2.1e-15, 2.1e-15]}, "kT = 5 eV": {"value": 1.5e-14, "with_the_methods'_highest_and_lowest_ionisation_energies": [1.5e-14, 1.5e-14]}, "kT = 10 eV": {"value": 7.9e-14, "with_the_methods'_highest_and_lowest_ionisation_energies": [7.9e-14, 8e-14]}}, "on_G₀W₀'s_levels": {"G₀W₀_levels_[binding_eV,kinetic_eV,electrons,make-up]": [[8.5, 44.1, 1, "67% W 5d, 32% Cl 3p"], [9.0, 42.6, 1, "81% W 5d"], [12.0, 23.2, 1, "43% H 1s, 38% Cl 3p"], [12.3, 20.9, 1, "46% H 1s, 31% Cl 3p"], [12.3, 24.3, 1, "40% H 1s, 38% Cl 3p"], [12.5, 24.0, 3, "84% Cl 3p"], [12.7, 22.7, 1, "42% H 1s, 28% Cl 3p"], [12.7, 23.1, 1, "87% Cl 3p"], [13.0, 22.1, 1, "61% Cl 3p"], [13.0, 25.5, 1, "57% Cl 3p, 30% W 5d"], [13.3, 24.7, 2, "60% Cl 3p, 29% W 5d"], [13.8, 28.1, 2, "80% Cl 3p"], [14.4, 24.3, 2, "76% Cl 3p"], [25.2, 15.9, 4, "90% Cl 3s"], [49.2, 50.1, 3, "98% W 5p", "DFT's"], [50.7, 49.7, 3, "98% W 5p", "DFT's"], [85.7, 37.2, 2, "98% W 5s", "DFT's"]], "BEB_cross_section_Å²": {"10 eV": 0.195, "12 eV": 0.5, "15 eV": 2.25, "20 eV": 5.67, "30 eV": 9.82, "50 eV": 12.7, "70 eV": 13.1, "100 eV": 12.5, "200 eV": 9.66, "500 eV": 5.55, "1000 eV": 3.33}, "its_peak": {"eV": 67, "Å²": 13.1}, "BEB_rate_coefficient_for_Maxwellian_electrons_m³_per_s": {"kT = 2 eV": 3.9e-16, "kT = 3 eV": 3.1e-15, "kT = 5 eV": 2e-14, "kT = 10 eV": 9.9e-14}, "agreement": "Its first level, at 8.45 eV, is 1% below ωB97M-V's vertical ionisation energy without its spin–orbit shift. Its peak is 15% above that on Hartree–Fock's levels, and its rate at kT = 3 eV is 49% above theirs."}, "in_ωB97M-V": {"dipole_moment_D": 0.02, "mean_polarisability_Å³": 10.9}, "atoms_in_ωB97X-D3(BJ)_Å": "W 0.000 0.000 0.000; H 0.904 -1.429 0.052; H 1.178 1.092 0.530; Cl -1.611 -0.118 1.558; Cl -0.482 0.461 -2.143", "run_times": ["ωB97X-D3(BJ) relaxations of a neutral species, with its vibrations, and its single points in four functionals and with spin–orbit coupling, and its ions at that structure, its Hartree–Fock orbitals and its dipole in small fields, in PySCF (5 atoms): 1,008 s on 4 vCPUs (AMD EPYC).", "ωB97X-D3(BJ) single points of a neutral and its cation, with the neutral's Hartree–Fock orbitals and G0W0 levels, in PySCF (5 atoms): 50 s on 4 vCPUs (Intel Xeon)."]}